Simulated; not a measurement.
{"material": "amorphous Al₅₁B₄₉ oxide", "family": "silicate glasses and oxynitrides", "design": {"base": "Al", "second": "B", "second_percent": 49, "third": null, "third_percent": 0, "fourth": null, "fourth_percent": 0, "nitrogen": 0}, "nominal_atomic_percent": {"Al": 20.4, "B": 19.6, "O": 60.0}, "method": "One cell of this glass, which learned potentials quenched from the melt and DFT then relaxed. One cell's values scatter about the glass's. Springs kept the hot anions from pairing. So fast a quench leaves more disorder than a real glass has, and the composition may really crystallise or unmix. VASP then calculated the cells in r²SCAN+rVV10 at one k-point, without spin. A learned potential proposes how the ions follow a strain or a field, and directions in which it slides are pinned. That can leave one cell's modulus a fifth too high. The moduli are Voigt's averages, an upper bound. Neighbours are counted within 1.32 times the cation's usual distance to its three nearest anions, and their means are over the cations. The mean bond length averages each kind of bond's median. The formation energy is from the elements' crystals and molecules, with no correction. The electrons' responses are plain r²SCAN's. The spectrum is of independent electrons on a finer mesh, with the empty bands raised by HSE06's shift. Tauc's line is fitted where α is 30,000 to 200,000 per cm, and no gap is given where it ends well below the cells' lowest transitions. The index is at 633 nm, from ε∞ in a finite field, with that spectrum's dispersion.", "check_against_measurements": {"summary": "Against measurements on dense films and bulk glasses of oxides and oxynitrides, this method's mean error, and its root-mean-square error in a change, were: density 1% low and 5% (45 cases); Young's modulus 18% low and 21% (29 cases); index 1% high and 3% (34 cases); dielectric constant κ 3% low and 37% (76 cases); Tauc gap 13% low and 23% (31 cases, and 1 with no value). Over amorphous materials of all sorts, they were 1% high and 2% for 50 bond lengths, and 1% high and 13% for 53 coordination numbers. No formation energy or thermal conductivity was compared.", "properties": {"density": {"bar": "met", "least_change_taken_as_resolved": "12%"}, "Young's modulus": {"bar": "missed, with an error in a change of 21% (23% among films), against a bar of 11% and 64% for predicting no change", "least_change_taken_as_resolved": "26%"}, "refractive index": {"bar": "missed, with an error in a change of 4.1% among films, against a bar of 3.5% and 19% for predicting no change", "least_change_taken_as_resolved": "7%"}, "dielectric constant κ": {"bar": "missed, with an error in a change of 37% (45% among films), against a bar of 15% and 90% for predicting no change", "least_change_taken_as_resolved": "57%"}, "Tauc gap": {"bar": "missed, with an error in a change of 23%, against a bar of 9% and 39% for predicting no change", "least_change_taken_as_resolved": "26%"}, "mean bond length": {"bar": "missed, with an error in a change of 2.7% among films, against a bar of 2% and 22% for predicting no change", "least_change_taken_as_resolved": "4%"}, "mean coordination number": {"bar": "missed, with an error in a change of 13% (15% among films), against a bar of 10% and 69% for predicting no change", "least_change_taken_as_resolved": "17%"}}}, "atoms_in_the_cell": {"Al": 20, "B": 20, "O": 60}, "density_g_per_cm3": 2.535, "youngs_modulus_gpa": 91.175, "mean_coordination": 3.95, "mean_bond_length_angstrom": 1.652, "formation_energy_ev_per_atom": -2.86, "static_dielectric_constant": 5.892, "refractive_index": 1.571, "tauc_gap_ev": 7.066, "bulk_modulus_gpa": 57.815, "shear_modulus_gpa": 36.848, "electronic_dielectric_constant": 2.44, "hse06_gap_between_levels_at_gamma_ev": 6.459, "failures": [], "structure_from_the_learned_potential": {"cubic_cell_side_angstrom": 10.424, "positions_angstrom": {"Al": [[0.44, 9.102, 8.931], [4.989, 9.16, 1.798], [8.025, 2.473, 6.458], [9.287, 7.109, 0.258], [6.235, 6.827, 3.857], [4.997, 3.707, 7.278], [10.151, 1.61, 7.979], [7.634, 4.369, 1.944], [0.561, 8.374, 4.331], [3.707, 1.346, 2.932], [1.904, 7.682, 1.476], [10.036, 5.824, 2.458], [9.734, 0.499, 4.773], [5.347, 0.13, 9.345], [6.996, 4.574, 5.035], [3.211, 9.583, 7.381], [6.338, 1.423, 1.211], [4.845, 5.291, 10.105], [2.095, 3.585, 4.074], [5.234, 9.711, 4.835]], "B": [[4.145, 5.058, 5.403], [7.037, 8.093, 8.699], [6.619, 7.426, 6.273], [10.372, 3.77, 3.518], [8.96, 4.273, 7.68], [8.718, 8.102, 3.985], [1.524, 10.145, 3.029], [5.793, 1.045, 6.748], [2.399, 2.24, 7.538], [10.395, 6.414, 8.167], [7.877, 9.398, 1.054], [7.823, 2.111, 3.574], [1.741, 7.649, 6.798], [3.888, 3.347, 1.65], [3.873, 6.821, 3.354], [2.956, 9.035, 10.202], [3.832, 6.511, 7.738], [6.338, 3.262, 9.803], [3.034, 0.769, 5.58], [6.592, 7.311, 0.463]], "O": [[3.192, 1.701, 4.637], [5.144, 0.098, 0.666], [9.217, 4.084, 2.876], [8.19, 4.341, 6.528], [1.44, 8.967, 7.465], [7.452, 7.222, 9.77], [1.227, 8.821, 2.7], [1.618, 8.742, 10.243], [3.98, 6.393, 9.065], [3.582, 9.684, 9.182], [7.664, 0.255, 1.2], [6.925, 6.344, 5.482], [3.542, 2.891, 7.681], [2.897, 3.123, 2.584], [5.332, 4.11, 5.531], [9.342, 9.089, 4.767], [9.364, 1.266, 6.336], [8.595, 1.035, 3.625], [6.656, 8.498, 1.183], [0.851, 4.824, 3.367], [6.811, 5.189, 3.325], [6.504, 9.268, 8.965], [4.888, 10.331, 3.203], [3.276, 7.663, 7.183], [9.027, 8.744, 0.837], [0.46, 2.731, 4.213], [9.628, 5.272, 8.293], [6.933, 3.935, 0.373], [4.792, 2.289, 1.813], [1.052, 6.514, 7.4], [2.937, 4.458, 5.244], [7.217, 7.488, 7.492], [5.768, 8.305, 5.706], [7.464, 8.086, 3.598], [2.333, 0.459, 2.299], [0.474, 6.682, 1.131], [5.686, 6.401, 0.737], [1.192, 2.54, 7.999], [4.472, 6.095, 4.402], [2.759, 6.665, 2.687], [9.712, 7.141, 3.681], [8.924, 2.953, 8.141], [8.583, 5.862, 1.328], [2.459, 0.953, 6.83], [3.923, 4.291, 0.732], [7.209, 2.547, 2.422], [3.57, 9.902, 5.557], [3.535, 8.503, 0.906], [6.16, 0.575, 5.556], [10.004, 7.477, 9.013], [4.932, 0.411, 7.609], [6.348, 2.276, 7.128], [10.103, 0.18, 8.891], [0.955, 10.392, 4.288], [1.611, 7.681, 5.429], [7.62, 2.875, 4.731], [4.885, 7.773, 3.035], [4.294, 5.513, 6.912], [6.213, 1.892, 9.824], [5.662, 4.13, 8.909]]}}, "structure_relaxed_by_dft": {"cubic_cell_side_angstrom": 10.398, "positions_angstrom": {"Al": [[0.43, 9.08, 8.914], [4.98, 9.14, 1.794], [8.001, 2.464, 6.449], [9.272, 7.077, 0.257], [6.212, 6.808, 3.84], [4.978, 3.704, 7.268], [10.103, 1.604, 7.986], [7.612, 4.355, 1.934], [0.564, 8.348, 4.31], [3.701, 1.349, 2.908], [1.898, 7.649, 1.463], [10.019, 5.787, 2.455], [9.73, 0.513, 4.768], [5.336, 0.138, 9.316], [6.982, 4.561, 5.022], [3.209, 9.583, 7.36], [6.324, 1.422, 1.197], [4.822, 5.295, 10.075], [2.094, 3.528, 4.081], [5.212, 9.679, 4.821]], "B": [[4.123, 5.047, 5.401], [7.037, 8.085, 8.677], [6.611, 7.411, 6.255], [10.339, 3.73, 3.516], [8.931, 4.263, 7.673], [8.697, 8.078, 3.982], [1.526, 10.114, 3.006], [5.775, 1.039, 6.727], [2.377, 2.252, 7.533], [10.385, 6.395, 8.146], [7.869, 9.38, 1.052], [7.796, 2.091, 3.568], [1.749, 7.643, 6.774], [3.859, 3.343, 1.625], [3.85, 6.804, 3.353], [2.952, 9.013, 10.178], [3.829, 6.522, 7.723], [6.34, 3.253, 9.766], [2.995, 0.785, 5.548], [6.585, 7.282, 0.476]], "O": [[3.163, 1.728, 4.607], [5.133, 0.097, 0.663], [9.189, 4.062, 2.865], [8.165, 4.331, 6.515], [1.433, 8.959, 7.447], [7.437, 7.199, 9.747], [1.216, 8.792, 2.675], [1.613, 8.714, 10.216], [3.979, 6.417, 9.052], [3.572, 9.675, 9.163], [7.656, 0.266, 1.192], [6.919, 6.328, 5.462], [3.53, 2.884, 7.683], [2.874, 3.111, 2.564], [5.32, 4.099, 5.527], [9.33, 9.069, 4.763], [9.341, 1.261, 6.336], [8.577, 1.019, 3.621], [6.643, 8.478, 1.188], [0.856, 4.778, 3.367], [6.787, 5.172, 3.312], [6.513, 9.266, 8.943], [4.882, 10.319, 3.193], [3.291, 7.677, 7.159], [9.014, 8.714, 0.832], [0.444, 2.685, 4.22], [9.62, 5.255, 8.27], [6.973, 3.901, 0.352], [4.774, 2.29, 1.784], [1.071, 6.497, 7.377], [2.917, 4.439, 5.238], [7.222, 7.482, 7.468], [5.742, 8.28, 5.697], [7.44, 8.07, 3.596], [2.34, 0.451, 2.277], [0.479, 6.639, 1.12], [5.689, 6.361, 0.753], [1.166, 2.544, 7.998], [4.455, 6.083, 4.399], [2.739, 6.641, 2.68], [9.692, 7.109, 3.677], [8.881, 2.941, 8.136], [8.558, 5.846, 1.331], [2.426, 0.971, 6.8], [3.895, 4.29, 0.708], [7.173, 2.533, 2.424], [3.551, 9.9, 5.527], [3.532, 8.478, 0.91], [6.152, 0.564, 5.537], [9.984, 7.456, 8.99], [4.901, 0.402, 7.58], [6.324, 2.269, 7.116], [10.052, 0.179, 8.896], [0.967, 10.362, 4.275], [1.631, 7.671, 5.402], [7.608, 2.866, 4.725], [4.865, 7.761, 3.031], [4.271, 5.505, 6.904], [6.187, 1.882, 9.781], [5.653, 4.137, 8.887]]}}, "run_times": ["melt and quench on the learned potential PET-MAD-S 1.6, 6 runs (100 atoms): 5,063 to 7,289 s each on 4 vCPUs (AMD EPYC, Intel Xeon).", "r²SCAN+rVV10 relaxation in VASP, 6 runs (100 atoms): 172 to 395 s each on 16 vCPUs (AMD EPYC, Intel Xeon).", "r²SCAN response to a field in VASP, 4 runs (100 atoms): 541 to 691 s each on 16 vCPUs (Intel Xeon).", "r²SCAN+rVV10 force constants in VASP, 4 runs (100 atoms): 383 to 854 s each on 16 vCPUs (AMD EPYC, Intel Xeon).", "r²SCAN+rVV10 elastic constants in VASP, 5 runs (100 atoms): 502 to 876 s each on 16 vCPUs (AMD EPYC, Intel Xeon).", "HSE06 levels in VASP, 4 runs (100 atoms): 81 to 134 s each on 16 vCPUs (AMD EPYC, Intel Xeon).", "r²SCAN optical spectrum in VASP, 4 runs (100 atoms): 277 to 333 s each on 16 vCPUs (AMD EPYC, Intel Xeon).", "r²SCAN+rVV10 elastic constants in VASP, with no result: 786 s on 16 vCPUs (AMD EPYC)."]}